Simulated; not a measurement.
{"formula": "Sc2Ir2Zn", "space_group": "Immm", "property": "Bader charges", "method": {"name": "r²SCAN, with Bader's analysis of the density", "program": "our DFT code", "known_error": "In our tests on over 100 crystals, our DFT code's and VASP's mean charges of an element differed by 0.01 e in the median, and by about 0.3 e at most, in perchlorates, where our DFT code's match a calculation with all the electrons."}, "notes": ["A Bader charge is not an oxidation state: in a salt it's usually smaller, and in an alloy it also counts how the atoms share the space.", "Our own script averages the atoms' charges, and gives any maximum of the density on a bond between two like atoms of a non-metal or metalloid to those atoms.", "Electrons between the atoms, as in an electride, count as an atom's unless the density has a maximum there.", "The values leave out spin–orbit coupling."], "values": {"mean_charges_e": {"Sc": 1.63, "Ir": -1.7, "Zn": 0.13}, "mean_basin_volumes_Å3": {"Sc": 10.7, "Ir": 25.8, "Zn": 14.5}}, "structure": {"cell": {"a": 4.06, "b": 5.662, "c": 7.614}, "sites": [["Sc", "4i", 0, 0, 0.2967], ["Ir", "4g", 0, 0.2699, 0], ["Zn", "2b", 0, 0.5, 0.5]], "relaxed_in": "r²SCAN", "starting_structure": "a calculated one from the Alexandria database"}, "ground_state": {"method": "r²SCAN", "program": "our DFT code", "energy_above_hull_meV_per_atom": 82, "magnetic_order": "none"}, "run_times": {"this_property": ["Our DFT code, r²SCAN single point with Bader charges (5 atoms, 1,152 k-points): 44 s on 4 vCPUs (Intel Xeon)."]}}